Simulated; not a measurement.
{"formula": "K2Ag2PuS4", "space_group": "C2/m", "property": "magnetic ordering temperature, exchange couplings and magnons", "method": {"name": "r²SCAN fit to collinear orders' energies, with a classical Monte Carlo", "program": "The DFT code and UppASD 6.0.2", "known_error": "Our tests had too few crystals with such spins to give its error."}, "notes": ["These values belong to the calculated collinear order, which may well not be the real one, and another order would have others.", "The couplings are from the energies of collinear orders, with the relaxed crystal held. 14 runs were made, in cells of up to 36 atoms. The k-meshes have 24 to 60 points.", "The Curie–Weiss temperature is much rougher than an ordering temperature, and can have the wrong sign where couplings compete.", "With the same couplings, quantum spins S would have mean-field and Curie–Weiss temperatures (S + 1)/S times as large as these classical ones.", "The remaining notes are on the crystal's structure and ground state.", "A partly filled 5f shell has several states in r²SCAN, and a calculation can end in one that is up to 0.1 eV per atom above the lowest, with another gap and another ranking of the magnetic orders.", "r²SCAN puts the filled 5f levels of plutonium too high and the empty ones too low, so the real gap may be much wider than r²SCAN's.", "r²SCAN can choose the wrong magnetic order, or give one to a crystal that really has none."], "caution": "Some of these results are doubtful; see the notes after them.", "structure": {"cell": {"a": 14.947, "b": 4.109, "c": 7.634, "beta": 110.82}, "sites": [["K", "4i", 0.1358, 0, 0.5665], ["Ag", "4i", 0.3198, 0, 0.02], ["Pu", "2a", 0, 0, 0], ["S", "4i", 0.1927, 0, 0.1945], ["S", "4i", 0.4912, 0, 0.2351]], "relaxed_in": "r²SCAN", "starting_structure": "a calculated one from the Alexandria database"}, "values": {"neel_temperature_K": null}, "ground_state": {"method": "r²SCAN", "program": "dft", "energy_above_hull_meV_per_atom": 0, "magnetic_order": "antiferromagnetic", "kind_of_order_is_decided_in_this_method": false}, "notes_on_the_results": {"notes": ["Because of the f moments of Pu, none of the figures below is given as a value.", "They are fitted to E = −Σ J e·e over pairs of unit vectors, so a positive J favours parallel spins. There are 4 couplings, out to 8.2 Å, which take in those of longer bonds. The fit misses the energies by 0.04 meV per spin, where those energies span 6.2 meV per spin. The spins are Pu 4.0 μB, by the orders' net moments. Spin–orbit coupling is left out, and the functional describes the f moments of Pu badly, so what follows may be far from the truth.", "The chief couplings in meV, each with the first atom's number of such neighbours and how their spins lie: Pu–Pu +1.88 (2 at 4.11 Å, parallel), −0.41 (2 at 7.63 Å, opposed), +0.80 (4 at 7.75 Å, parallel), −0.47 (2 at 8.22 Å, parallel).", "All of one atom's couplings add up to: Pu +6.83 meV. In such a sum each counts as positive where it favours this order. In the model, parallel spins lie 0.82 meV per spin above this order, with the structure held.", "In the model this order is stable against every small turn, so no spiral, canting or other order lies lower.", "In a classical Monte Carlo (UppASD) it orders at 16 K, against 26 K in mean field. The Curie–Weiss temperature is +20 K for these classical spins.", "Magnons, by UppASD's linear spin-wave theory without anisotropy: their band is 5.8 meV wide, and long waves travel at 0.95 km/s in the fastest direction and 0.26 in the slowest.", "The fit has strong couplings of opposite signs at about 7.6 Å. They may stand in for a longer bond that it lacks, in which case its ordering temperature and magnons may be far off.", "The remaining notes are on the crystal's structure and ground state.", "The ground state's moments on plutonium are the spins alone, without the orbital moments that spin–orbit coupling brings. The real moments on plutonium, and their order, may be quite different, or they may vanish.", "The magnetic order is undecided, since the lowest states are too close to rank with confidence."]}, "run_times": {"this_property": ["r²SCAN single point, 14 runs (spin-polarised): from 17 s (18 atoms, 48 k-points) to 2.3 min (36 atoms, 24 k-points) on 16 vCPUs, summing to 15 min.", "UppASD, classical Heisenberg Monte Carlo temperature scan with the model's ground state and spin waves (2 spins and 10 couplings per cell, supercells of some thousands of spins): 17 s on 16 vCPUs (AMD EPYC).", "Together these used 3.9 vCPU-hours."]}}